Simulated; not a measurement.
{"formula": "K2NiTeO6", "space_group": "R3", "property": "electric field gradients and quadrupole couplings", "method": {"name": "r²SCAN+U (U = 2.4 eV on Ni)", "program": "our DFT code", "known_error": "In our tests on 74 crystals, none a known magnet or with a U, 83 quadrupole couplings lay typically 10% from the measured ones, but small ones can be far off, and in four salts with nearly degenerate d orbitals Fe's Mössbauer splittings were mostly 1.6 to 3 times too large."}, "notes": ["The gradients are for atoms at rest. Vzz is the tensor's principal value of largest size. A coupling is the size of eQVzz/h, for the isotope's tabulated quadrupole moment Q (Stone, IAEA, INDC(NDS)-0833, 2021). A site's number counts its element's sites in the structure's order.", "Spin–orbit coupling is left out, which can move the gradients at and beside Te. In our tests it moved some heavy elements' by next to nothing, and Bi's in Bi₂Se₃ by over half.", "The gradient at Ni is less sure than the known error says. In our repeats of gradients over 0.3 × 10²¹ V/m² that passed our other checks, our DFT code's and VASP's sizes differed by over a quarter at 17 of 48 sites of Ni and 12 of 44 of Ir, against 4% of all others.", "The remaining notes are on the crystal's structure and ground state.", "In a compound of low-spin Fe, Co or Ni without moments, the gap in r²SCAN+U can be too wide as well as too narrow."], "values": {"sites": {"K1": {"Vzz_1e21_V_per_m2": -3.43, "asymmetry": 0.0, "Vzz_axis": "along c", "isotope": "39K", "quadrupole_coupling_size_MHz": 5.01, "highest_NQR_line_MHz": 2.5}, "K2": {"Vzz_1e21_V_per_m2": -4.23, "asymmetry": 0.0, "Vzz_axis": "along c", "isotope": "39K", "quadrupole_coupling_size_MHz": 6.16, "highest_NQR_line_MHz": 3.08}, "Ni": {"Vzz_1e21_V_per_m2": 2.88, "asymmetry": 0.0, "isotope": "61Ni", "quadrupole_coupling_size_MHz": 11.3, "highest_NQR_line_MHz": 5.63}, "Te": {"Vzz_1e21_V_per_m2": 2.95, "asymmetry": 0.0}, "O1": {"Vzz_1e21_V_per_m2": -12.2, "asymmetry": 0.79, "isotope": "17O", "quadrupole_coupling_size_MHz": 7.52, "highest_NQR_line_MHz": 2.06}, "O2": {"Vzz_1e21_V_per_m2": -12.1, "asymmetry": 0.8, "isotope": "17O", "quadrupole_coupling_size_MHz": 7.47, "highest_NQR_line_MHz": 2.04}}}, "structure": {"cell": {"a": 5.129, "c": 18.313}, "sites": [["K", "3a", 0, 0, 0], ["K", "3a", 0, 0, 0.2876], ["Ni", "3a", 0, 0, 0.4769], ["Te", "3a", 0, 0, 0.8081], ["O", "9b", 0.0036, 0.3906, 0.2014], ["O", "9b", 0.0087, 0.6153, 0.0837]], "relaxed_in": "r²SCAN+U (U = 2.4 eV on Ni)", "starting_structure": "a calculated one from the Open Quantum Materials Database"}, "ground_state": {"method": "r²SCAN+U", "program": "our DFT code", "energy_above_hull_meV_per_atom": 61, "magnetic_order": "none"}, "run_times": {"this_property": ["Our DFT code, r²SCAN+U single point with electric field gradients (10 atoms, 320 k-points): 34 s on 4 vCPUs (Intel Xeon)."]}}